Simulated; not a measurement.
{"formula": "YCrO3", "space_group": "C2/c", "property": "band gap", "method": {"name": "HSE06, without phonons or spin–orbit coupling", "program": "dft", "known_error": "In our tests on 44 magnetic insulators of 3d metals, HSE06 missed the measured gap, mostly an edge of absorption, by 0.7 eV on average, and was usually too wide."}, "notes": ["The least direct gap is taken within one spin.", "Excitations within a partly filled d shell can absorb light far below this gap.", "Coordinates of k are in the reciprocal axes of the conventional cell.", "The remaining notes are on the crystal's structure and ground state.", "r²SCAN+U can choose the wrong magnetic order, or give one to a crystal that really has none."], "caution": "The crystal's structure or ground state is in some doubt; see the notes after the results.", "structure": {"cell": {"a": 9.385, "b": 5.37, "c": 9.312, "beta": 109.89}, "sites": [["Y", "8f", 0.1368, 0.2159, 0.6352], ["Cr", "4c", 0.25, 0.25, 0], ["Cr", "4e", 0, 0.2643, 0.25], ["O", "8f", 0.071, 0.2368, 0.0706], ["O", "8f", 0.1511, 0.479, 0.8342], ["O", "8f", 0.1618, 0.0219, 0.3543]], "relaxed_in": "r²SCAN+U (U = 1 eV on Cr)", "starting_structure": "a calculated one from the Alexandria database"}, "values": {"band_gap_eV": 4.21, "gap_type": "between opposite spins", "valence_top_at": "zone-boundary point k = (1, 0, 0)", "conduction_bottom_at": "Γ", "least_direct_gap_eV": 4.45, "least_direct_gap_at": "Γ", "sizes_of_the_largest_moments_within_atomic_spheres_μB": {"Cr": 2.38}}, "measured": ["Measured on YCrO3 (orthorhombic perovskite, Pnma): ordered moment 3 μB (for Cr, neutron diffraction).", "Measured on YCrO3 (Pnma): ordered moment 2.96 μB (for Cr, 4.2 K)."], "ground_state": {"method": "r²SCAN+U", "program": "dft", "energy_above_hull_meV_per_atom": 53, "band_gap_eV": 2.81, "magnetic_order": "ferrimagnetic"}, "notes_on_the_results": {"notes": ["The valence top is in the spin of the positive moments, and the conduction bottom in the other.", "The remaining notes are on the crystal's structure and ground state.", "The crystal lies 53 meV per atom above another structure of this formula, one from the Materials Project in space group Pnma.", "Its opposed Cr moments are equal, as in an antiferromagnet, and it counts as ferrimagnetic only because no symmetry relates their sites."]}, "run_times": {"this_property": ["HSE06 single point with band energies (20 atoms, 32 k-points, bands at 2 k-points, spin-polarised): 37 s on 16 vCPUs (AMD EPYC)."]}}